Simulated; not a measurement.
{"material": "amorphous Al₅₆Hf₂₉La₁₅ oxynitride with 13% N", "nominal_atomic_percent": {"Al": 22.01, "Hf": 11.4, "La": 5.89, "N": 7.89, "O": 52.81}, "how_its_cells_were_made": "The learned potential PET-MAD-S 1.6 cooled 6 melts of about 100 atoms (starting temperature 4100 to 4400 K) at 90 to 98 K/ps, with its pressure corrected to DFT's, to 45% of their starting temperature, and then to 300 K in a few ps. VASP, in r²SCAN+rVV10 without spin, then relaxed each glass's atoms and volume at 0 K. Springs kept the hot anions from pairing. So fast a quench leaves more disorder than a real glass has, and the composition may really crystallise or unmix.", "cell": "Number 4 of 6. One cell's values scatter about the glass's.", "atoms_in_the_cell": {"Al": 22, "Hf": 12, "La": 6, "N": 8, "O": 54}, "structure": {"method": "A learned potential's quench, last relaxed in r²SCAN+rVV10 by our DFT code.", "cubic_cell_side_angstrom": 10.843, "positions_angstrom": {"Al": [[6.53, 8.23, 0.63], [8.71, 10.25, 3.4], [2.89, 1.76, 9.39], [3.41, 6.27, 7.29], [3.84, 6.03, 4.44], [2.54, 0.46, 2.91], [6.4, 0.04, 9.98], [0.1, 1.36, 9.18], [2.26, 6.49, 1.52], [3.92, 8.43, 2.27], [3.91, 3.02, 3.64], [9.01, 9.9, 9.85], [4.65, 1.77, 1.23], [5.43, 9.67, 7.43], [5.81, 10.31, 2.98], [6.36, 4.71, 5.65], [4.18, 6.66, 10.09], [1.42, 3.56, 7.53], [8.3, 0.18, 7.38], [9.47, 3.64, 0.14], [0.32, 5.7, 6.62], [10.52, 1.27, 1.27]], "Hf": [[2.27, 4.09, 10.72], [6.61, 1.6, 5.49], [3.46, 1.17, 6.36], [9.45, 6.82, 1.11], [10.32, 8.76, 6.7], [2.88, 9.51, 8.8], [5.15, 3.78, 8.44], [0.68, 9.36, 1.18], [2.93, 9.04, 5.07], [10.65, 7.43, 3.9], [0.6, 7.42, 9.37], [8.09, 2.5, 3.02]], "La": [[7.68, 6.95, 8.45], [8.57, 3.6, 7.73], [10.75, 1.23, 5.43], [6.88, 7.83, 5.03], [0.83, 4.07, 3.47], [6.24, 4.8, 0.77]], "N": [[6.97, 0.87, 3.6], [10.01, 8.34, 10.53], [3.64, 9.9, 6.82], [4.13, 2.02, 8.11], [10.28, 6.87, 7.71], [1.39, 2.89, 9.21], [6.57, 10.76, 6.59], [4.1, 4.8, 10.02]], "O": [[4.32, 0.54, 2.45], [1.15, 8.84, 7.93], [10.7, 3.98, 6.77], [5.9, 1.32, 0.16], [4.68, 9.11, 3.95], [6.35, 3.28, 6.8], [2.25, 4.77, 1.76], [1.89, 0.36, 9.14], [8.81, 9.27, 8.02], [8.5, 1.72, 6.39], [9.61, 2.63, 9.56], [3.69, 7.26, 0.82], [4.61, 2.03, 5.0], [7.88, 0.47, 9.1], [7.57, 5.67, 6.55], [10.31, 0.51, 7.71], [9.38, 10.24, 5.16], [5.01, 10.01, 9.18], [0.78, 7.38, 1.86], [2.39, 2.24, 3.19], [1.87, 8.83, 10.47], [4.77, 5.2, 7.1], [9.41, 5.37, 10.62], [7.29, 9.21, 3.24], [7.11, 3.58, 4.41], [1.5, 6.0, 10.51], [7.42, 9.48, 10.64], [7.5, 6.96, 1.38], [0.92, 8.66, 5.15], [9.25, 7.66, 5.26], [2.35, 0.14, 4.72], [2.46, 9.44, 2.47], [1.05, 0.42, 1.88], [9.93, 9.01, 2.62], [5.36, 9.16, 1.52], [3.39, 7.38, 8.68], [9.83, 5.87, 2.83], [3.23, 2.19, 0.23], [9.84, 2.74, 3.96], [10.81, 3.0, 1.11], [3.38, 7.12, 5.78], [1.84, 2.29, 6.39], [6.87, 4.33, 9.37], [4.97, 3.24, 2.2], [5.6, 5.89, 4.51], [3.16, 7.01, 3.15], [10.35, 0.22, 10.61], [0.7, 5.95, 4.95], [6.12, 8.07, 7.25], [8.07, 3.43, 1.23], [1.93, 5.28, 7.42], [5.9, 7.08, 10.24], [3.24, 4.43, 4.42], [9.21, 0.77, 2.3]]}}, "density": {"method": "The volume that VASP's r²SCAN+rVV10 gave after the learned potential's quench.", "known_error": "It was 4% from the measured density (root mean square) in 45 oxide glasses and dense films.", "g_per_cm3": 5.92}, "thermal_conductivity": {"method": "Calculated by the harmonic theory of Allen and Feldman, in r²SCAN+rVV10 without spin, by our plane-wave PAW DFT code. That relaxed the cell's atoms again at its volume, to 0.003 eV/Å, and found its force constants by perturbation theory, at 500 eV and Γ. They were interpolated to 4×4×4 wavevectors, with the long-ranged forces of the Born charges. A mode's diffusivity sums its couplings to the others by the heat flux, and we gave that sum's delta function a Gaussian's standard deviation of 1.2 meV, which is four spacings of the lower half of the modes. The modes have Bose–Einstein statistics, and the structure is frozen at every temperature. Anharmonicity, the long free paths of sound waves, any electrons' heat and a film's interfaces are left out.", "known_error": "It usually reads low, and it failed its check on films. For about 55 bulk oxide glasses at room temperature, it gave a median 0.8 of the measured value, and 0.65 to 1.1 for eight in ten. About a quarter of those were measured as diffusivities, which we multiplied by our own heat capacities. For 19 oxide and nitride films the median was 0.8 too, but that range was 0.5 to 1.6, and it predicted the changes between one laboratory's films no better than assuming none. In–Zn and In–Ga–Zn oxides read 0.45 to 0.75, and no oxide of Hf or Zr could be checked. Other temperatures are nearly unchecked, and the cold values can be much lower still, as Si₃N₄'s was at 100 K.", "at_300_k_w_per_m_k": 0.81, "along_x_y_and_z_at_300_k_w_per_m_k": [0.818, 0.84, 0.772], "by_temperature_w_per_m_k": {"100 K": 0.356, "150 K": 0.517, "200 K": 0.644, "250 K": 0.739, "300 K": 0.81, "400 K": 0.901, "500 K": 0.953, "600 K": 0.985}}, "dielectric_response": {"method": "Perturbation theory in r²SCAN+rVV10 by our DFT code, on a shifted 2×2×2 mesh, with the ions' part from the harmonic modes at Γ. One soft mode can dominate that part in a cell.", "known_error": "These weren't themselves checked against measurements. In 356 oxide cells both constants were a median 2% above those of a method in VASP, whose static constant erred by about 25% against measured oxides. That one was 1.6 to 1.8 times too high for five of nine films with much La or Zr, and only 0.4 to 0.6 of the four highest measured constants, those of Nb₂O₅, SrTa₂O₆, LaLuO₃ and a bismuth borate.", "electronic_dielectric_constant": 3.81, "static_dielectric_constant": 15.1, "mean_born_charges_e": {"Al": 2.84, "Hf": 4.52, "La": 4.12, "N": -2.66, "O": -2.22}}, "run_times": ["r²SCAN+rVV10 relaxation, perturbation theory with a field and Allen–Feldman sums in our DFT code (102 atoms): 554 s on 16 vCPUs (AMD EPYC)."]}